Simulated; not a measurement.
{"formula": "GdCo2SiP", "space_group": "I4mm", "property": "band gap", "method": {"name": "HSE06, without phonons or spin–orbit coupling", "program": "dft", "known_error": "In our tests HSE06 closed several narrow gaps, of up to 0.3 eV, and an optical one of 0.75 eV. A zero can also be false where the real crystal has a lower symmetry."}, "notes": ["The run keeps the crystal's symmetry, so it could miss a gap that needs orbitals or charges to order.", "The remaining notes are on the crystal's structure and ground state.", "r²SCAN puts the magnetic metals Cr, Fe and Co too low in energy beside many of their compounds, so one that has been made can seem unstable, most of all where that element is among its competing phases.", "r²SCAN can give a metal moments that are too large, or that the real one lacks, and can choose the wrong order."], "values": {"band_gap_eV": 0.0}, "structure": {"cell": {"a": 3.896, "c": 9.434}, "sites": [["Gd", "2a", 0, 0, 0], ["Co", "4b", 0, 0.5, 0.2456], ["Si", "2a", 0, 0, 0.3675], ["P", "2a", 0, 0, 0.6304]], "relaxed_in": "r²SCAN", "starting_structure": "a calculated one from the Open Quantum Materials Database"}, "ground_state": {"method": "r²SCAN", "program": "dft", "energy_above_hull_meV_per_atom": 16, "band_gap_eV": 0.0, "magnetic_order": "ferromagnetic"}, "notes_on_the_results": {"notes": ["Neither spin has a gap at the Fermi level in HSE06."]}, "run_times": {"this_property": ["HSE06 single point with band energies, 2 runs (5 atoms, 243 k-points, bands at 11 k-points, spin-polarised): 43 to 62 s each on 16 vCPUs.", "PBEsol+U single point, 2 runs (5 atoms, 32 k-points, spin-polarised): 5 to 9 s each on 4 vCPUs (Intel Xeon).", "PBEsol+U search for the lowest filling of the orbitals (5 atoms, 32 k-points, spin-polarised, light settings): 12 s on 4 vCPUs (Intel Xeon).", "Together these used 30 vCPU-minutes."]}}